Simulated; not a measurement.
{"formula": "Mn3Ge", "space_group": "P6_3/mmc", "property": "lattice thermal conductivity", "of": {"temperature_K": 300}, "method": {"name": "the phonons' Boltzmann equation with three-phonon, four-phonon and isotope scattering but none by electrons or spins, and wave-like tunnelling between branches, on forces from r²SCAN", "program": "The DFT code, phono3py 4.13 and FourPhonon 1.3, with our own scripts for the force constants", "known_error": "In our test on six metals, against the lattice's part in published calculations that have the electrons' scattering, three came within 15% and three were about 2 to 4 times too high, and four carbides and nitrides that we checked for their high values were 4 to 9 times too high."}, "notes": ["The conductivity is a mean over directions, for the perfect lattice as it is at 0 K, whether or not that survives to this temperature.", "The force constants were fitted to the forces in 74 randomly displaced supercells, without the long-range forces of Born charges, which need a gap.", "In r²SCAN the crystal has no gap, or one of under 0.1 eV. Heat that electrons carry, which is most of a good metal's, is left out, and so is their scattering of phonons. In our test, InAs, InSb and black phosphorus, whose calculated gaps are under 0.1 eV, came within 13% of their measured conductivities. Cu, TiC and θ-TaN came within 15% of the lattice's part in published calculations that have that scattering, but W was 4 times as high. Al was about 2 to 3.5 times as high as published even without it. TiN, HfN, TaC and NbC, which were checked for their high values, were 4 to 9 times as high as published lattice parts.", "The strongest bonds set the cubic forces' share, which says little of a loosely held atom.", "The carriers' medians are weighted by the heat that each mode carries, and that of the free path needn't be the product of the other two. These medians follow whichever modes still carry the heat, so more scattering can raise them.", "Branches are counted from the lowest at each wavevector.", "The phonons' mesh has 1,573 wavevectors, and a listed mode's share of the heat is that of all its equivalent wavevectors together. The modes nearest Γ also stand for the longer waves that the mesh misses, so their shares, and those of the lowest frequencies, depend on the mesh.", "Tunnelling between branches is in the conductivity, and is left out of the shares of the heat and of the medians. Tunnelling isn't calculated again for any figure in grains, with one isotope or without four-phonon scattering.", "The grains' walls are taken to scatter every phonon.", "The heat capacity and the diffusivity too are the vibrations' alone.", "The supercells' electrons are smeared by 0.2 eV, which weakens any anomaly that comes from the Fermi surface.", "Wavevectors q are in the reciprocal axes of the conventional cell.", "The remaining notes are on the crystal's structure and ground state.", "A real form can lie above another if it is made at high pressure or temperature. DFT can also misrank two forms, as r²SCAN puts rutile above anatase, and hcp Co above bcc.", "r²SCAN can give a metal moments that are too large, or that the real one lacks, and can choose the wrong order.", "r²SCAN's large moments on Mn made several metals' volumes over 5% too large in our tests."], "caution": "Some of these results are doubtful; see the notes after them.", "values": {"conductivity_W_per_m_K": 10, "conductivity_by_axis_W_per_m_K": {"a": 9.8, "b": 9.8, "c": 10}, "isotopically_pure_conductivity_W_per_m_K": 10, "conductivity_in_100_nm_grains_W_per_m_K": 8.6, "lattice_thermal_diffusivity_mm2_per_s": 3.5, "isochoric_heat_capacity_MJ_per_m3_K": 2.85, "heat_carriers": {"median_free_path_nm": 9.5, "median_speed_km_per_s": 2.2, "median_lifetime_ps": 4.5, "percent_of_heat_capacity_that_carries_half_the_heat": 11}, "frequency_below_which_heat_is_carried_cm-1": {"50%": 132, "90%": 199}, "percent_of_heat_by_frequency_cm-1": {"0 to 25": 3, "25 to 50": 10, "50 to 75": 9, "75 to 100": 10, "100 to 125": 13, "125 to 150": 16, "150 to 175": 15, "175 to 200": 15, "200 to 225": 7, "over 225": 3}, "percent_of_heat_by_branch": {"1": 13, "2": 12, "3": 15, "4": 5, "5": 5, "6": 4, "7 to 24": 46}, "modes_that_carry_the_most_heat": [{"branch": 3, "at": "q = (1/11, 0, 1/13)", "equivalent_wavevectors": 12, "frequency_cm-1": 39, "speed_km_per_s": 4.4, "lifetime_ps": 21, "percent_of_heat": 2.0}, {"branch": 3, "at": "q = (1/11, 0, 0)", "equivalent_wavevectors": 6, "frequency_cm-1": 31, "speed_km_per_s": 4.7, "lifetime_ps": 23, "percent_of_heat": 1.4}, {"branch": 1, "at": "q = (1/11, 0, 1/13)", "equivalent_wavevectors": 12, "frequency_cm-1": 25, "speed_km_per_s": 2.9, "lifetime_ps": 25, "percent_of_heat": 1.0}, {"branch": 3, "at": "q = (0, 0, 1/13)", "equivalent_wavevectors": 2, "frequency_cm-1": 28, "speed_km_per_s": 4.9, "lifetime_ps": 42, "percent_of_heat": 0.9}, {"branch": 2, "at": "q = (1/11, 0, 0)", "equivalent_wavevectors": 6, "frequency_cm-1": 20, "speed_km_per_s": 3.1, "lifetime_ps": 35, "percent_of_heat": 0.9}, {"branch": 1, "at": "q = (1/11, 0, 0)", "equivalent_wavevectors": 6, "frequency_cm-1": 17, "speed_km_per_s": 2.5, "lifetime_ps": 47, "percent_of_heat": 0.9}, {"branch": 2, "at": "q = (1/11, 0, 1/13)", "equivalent_wavevectors": 12, "frequency_cm-1": 26, "speed_km_per_s": 3.0, "lifetime_ps": 19, "percent_of_heat": 0.8}, {"branch": 3, "at": "q = (1/11, 0, 2/13)", "equivalent_wavevectors": 12, "frequency_cm-1": 62, "speed_km_per_s": 4.8, "lifetime_ps": 9.0, "percent_of_heat": 0.8}], "heat_capacity_weighted_anharmonic_linewidth_percent_of_frequency": 1.0, "cubic_forces_at_classical_thermal_displacements_percent_of_harmonic": 16, "four_phonon_percent_of_heat_carrying_phonons_scattering": 12, "tunnelling_percent_of_conductivity": 6}, "structure": {"cell": {"a": 5.35, "c": 4.41}, "sites": [["Mn", "6h", 0.8339, 0.6678, 0.25], ["Ge", "2c", "1/3", "2/3", 0.25]], "relaxed_in": "r²SCAN", "starting_structure": "a calculated one from the Materials Project"}, "ground_state": {"method": "r²SCAN", "program": "dft", "energy_above_hull_meV_per_atom": 36, "magnetic_order": "ferrimagnetic"}, "notes_on_the_results": {"notes": ["The forces are those of the ferrimagnetic state that was calculated, at 0 K. Its spins then have less symmetry than the crystal, so the fit averages the force constants over their domains, and misses the harmonic forces by 13.5%. Heat that the spins carry is left out, and so is their scattering of phonons. That scattering would lower the lattice's part, above all where the spins are disordered.", "The conductivity would be 16% higher without four-phonon scattering, and 8% lower in the relaxation-time approximation.", "Our own correction for the longest sound waves, which phono3py's mesh samples poorly, gives 4% of the conductivity.", "A separate calculation of its harmonic spectrum, by frozen waves, found no imaginary mode at its own wavevectors.", "The remaining notes are on the crystal's structure and ground state.", "Another structure of this formula, one from our own calculations in space group I4/mmm, lies 29 meV per atom below the crystal.", "A non-collinear magnetic order, of which none was calculated, is likely to be lower.", "In its magnetic order, a distortion strains the crystal by up to 0.6% and shifts atoms by up to 0.06 Å, which is averaged out in the structure that is given."]}, "run_times": {"this_property": ["Drawing of randomly displaced supercells: 1 s on 4 vCPUs (AMD EPYC).", "r²SCAN single point, 82 runs (spin-polarised): from 38 s (24 atoms, 4×4×4 k-mesh) to 3.0 min (40 atoms, 50 k-points) on 16 vCPUs, summing to 1.7 h.", "phono3py and FourPhonon, phonon Boltzmann transport with three-phonon scattering and randomly sampled four-phonon processes, after a fit of force constants to given forces (8 atoms, 1,573 three-phonon q-points): 3.3 min on 16 vCPUs (AMD EPYC).", "Together these used 28 vCPU-hours."]}}